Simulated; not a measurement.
{"formula": "CaGaSn2", "space_group": "I4/mmm", "property": "Bader charges", "method": {"name": "r²SCAN, with Bader's analysis of the density", "program": "our DFT code", "known_error": "In our tests on over 100 crystals, our DFT code's and VASP's mean charges of an element differed by 0.01 e in the median, and by about 0.3 e at most, in perchlorates, where our DFT code's match a calculation with all the electrons."}, "notes": ["A Bader charge is not an oxidation state: in a salt it's usually smaller, and in an alloy it also counts how the atoms share the space.", "Our own script averages the atoms' charges, and gives any maximum of the density on a bond between two like atoms of a non-metal or metalloid to those atoms.", "Electrons between the atoms, as in an electride, count as an atom's unless the density has a maximum there.", "The values leave out spin–orbit coupling.", "The remaining notes are on the crystal's structure and ground state.", "r²SCAN puts grey tin, the reference for Sn, about 0.1 eV per atom too far below white tin, the metal (against the real difference in Mehl et al., arXiv:2010.07168). So a metal's formation energy can be about 0.1 eV too high for each Sn atom, as our fit to measured intermetallics also finds, with a wide scatter. That changes its energy above the hull only where elemental Sn is a competing phase."], "values": {"mean_charges_e": {"Ca": 1.31, "Ga": -0.32, "Sn": -0.5}, "mean_basin_volumes_Å3": {"Ca": 14.1, "Ga": 24.5, "Sn": 30.0}}, "structure": {"cell": {"a": 4.464, "c": 9.902}, "sites": [["Ca", "2a", 0, 0, 0], ["Ga", "2b", 0, 0, 0.5], ["Sn", "4d", 0, 0.5, 0.25]], "relaxed_in": "r²SCAN", "starting_structure": "a calculated one from the Alexandria database"}, "ground_state": {"method": "r²SCAN", "program": "our DFT code", "energy_above_hull_meV_per_atom": 128, "magnetic_order": "none"}, "run_times": {"this_property": ["Our DFT code, r²SCAN single point with Bader charges (4 atoms, 2,025 k-points): 21 s on 4 vCPUs (Intel Xeon)."]}}